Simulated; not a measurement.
{"material": "amorphous Ti₀.₆Ba₀.₄O₁.₆ on 4H-SiC", "family": "amorphous insulators on GaN and silicon carbide", "design": {"channel": "4H-SiC", "host": "Ti", "guest": "Ba", "share": 0.4, "nitrogen": 0}, "what": "one periodic stack of amorphous Ti₀.₆Ba₀.₄O₁.₆ and 4H-SiC(0001), with two interfaces", "formula": "Ba14Ti21C120H24O68Si120", "method": "Quenched from the melt with the learned potential PET-MAD, and partly relaxed in r²SCAN with the channel's inner planes held. The barriers use this stack's line-up, HSE06 edges for the channel, and dielectric-dependent PBE0 edges for the vibrating glass. The channel is two mirrored halves, whose backs are capped with hydrogen and face each other across a gap.", "check_against_measurements": {"summary": "Barriers for holes were compared with 18 photoemission values from three groups, mostly of simple oxides on GaN. A change of insulator within one group's values was 0.63 eV off, against 1.03 eV for predicting no change, but among the metal oxides alone it was hardly better than predicting no change. Barriers for electrons failed the same check (1.6 eV off, no better than no change), and oxynitrides, the interface's own dipole and the other properties are unchecked.", "properties": {"barrier for holes": {"bar": "missed, with an error in a change of 0.63 eV, where 0.5 was allowed and predicting no change gives 1.03", "least_change_taken_as_resolved": "0.65 eV"}}, "failed": {"barrier for electrons": "an error in a change of 1.63 eV, against a bar of 0.50 and 1.60 for predicting no change"}}, "known_limit": "Against 12 measured cases on GaN and SiC, ten of this method's conduction edges were within about 0.8 eV, as often high as low. MgO's was about 3 eV too low, and that of an oxide of Al and Ti 1.5 eV too high. So a change in the barrier for electrons between insulators was no better than predicting none.", "caveats": ["By our own rule, a cell is partly crystallised if its cations' strongest Bragg peak is over half a perfect crystal's. Glassy ones have 0.15 to 0.4 of it, and some lie between.", "The hybrid's gaps of these glasses can miss those of real films by about 2 eV either way. Silica's is 9.9 eV against a measured 8.9 (Afanas'ev and Stesmans, 2000), and MgO's barriers on GaN are 2.3 eV for holes and 0.1 for electrons, against a measured 1.2 and 2.8 (Supardan and colleagues, 2019)."], "quench_ps": 13.8, "partly_crystallised": false, "strongest_bragg_peak_of_the_cations": 0.215, "barriers_ev": {"electrons": -0.007, "holes": 2.582}, "r2scan_gap_at_one_k_point_ev": 1.233, "largest_force_left_ev_angstrom": 0.293, "structure_from_learned_potential": {"lattice_angstrom": [[9.228, 5.328, 0.0], [-9.228, 5.328, 0.0], [0.0, 0.0, 46.318]], "sites_fractional": [["Si", 0.9987, 0.5022, 0.591], ["Si", 0.1661, 0.8334, 0.5903], ["Si", 0.0, 0.0006, 0.5894], ["Si", 0.1628, 0.3322, 0.5915], ["Si", 0.3251, 0.6645, 0.5935], ["Si", 0.324, 0.1665, 0.5935], ["Si", 0.5014, 0.5002, 0.5954], ["Si", 0.6653, 0.8319, 0.5913], ["Si", 0.4992, 0.9984, 0.591], ["Si", 0.6606, 0.3233, 0.5929], ["Si", 0.8336, 0.671, 0.5917], ["Si", 0.8343, 0.1689, 0.5905], ["C", 0.164, 0.666, 0.5772], ["C", 0.3329, 0.0028, 0.5788], ["C", 0.1635, 0.168, 0.577], ["C", 0.3326, 0.5, 0.5802], ["C", 0.4958, 0.8291, 0.5789], ["C", 0.4966, 0.3311, 0.5801], ["C", 0.6651, 0.6657, 0.5783], ["C", 0.8315, 0.9999, 0.5778], ["C", 0.6659, 0.1639, 0.5772], ["C", 0.8285, 0.4983, 0.5797], ["C", 0.9998, 0.8338, 0.5771], ["C", 0.9995, 0.3362, 0.5774], ["Si", 0.1664, 0.6662, 0.537], ["Si", 0.3335, 0.0012, 0.5377], ["Si", 0.1666, 0.1673, 0.5369], ["Si", 0.3337, 0.5002, 0.5385], ["Si", 0.4989, 0.8319, 0.5377], ["Si", 0.4992, 0.333, 0.5385], ["Si", 0.6659, 0.6659, 0.5377], ["Si", 0.8327, 0.9999, 0.5371], ["Si", 0.6664, 0.1664, 0.537], ["Si", 0.832, 0.4995, 0.5379], ["Si", 0.9998, 0.8331, 0.5368], ["Si", 0.0002, 0.3341, 0.537], ["C", 0.1667, 0.5, 0.5238], ["C", 0.3333, 0.8333, 0.5238], ["C", 0.1667, 1.0, 0.5238], ["C", 0.3333, 0.3333, 0.5238], ["C", 0.5, 0.6667, 0.5238], ["C", 0.5, 0.1667, 0.5238], ["C", 0.6667, 0.5, 0.5238], ["C", 0.8333, 0.8333, 0.5238], ["C", 0.6667, 1.0, 0.5238], ["C", 0.8333, 0.3333, 0.5238], ["C", 0.0, 0.6667, 0.5238], ["C", 0.0, 0.1667, 0.5238], ["Si", 0.1667, 0.5, 0.4829], ["Si", 0.3333, 0.8333, 0.4829], ["Si", 0.1667, 1.0, 0.4829], ["Si", 0.3333, 0.3333, 0.4829], ["Si", 0.5, 0.6667, 0.4829], ["Si", 0.5, 0.1667, 0.4829], ["Si", 0.6667, 0.5, 0.4829], ["Si", 0.8333, 0.8333, 0.4829], ["Si", 0.6667, 1.0, 0.4829], ["Si", 0.8333, 0.3333, 0.4829], ["Si", 0.0, 0.6667, 0.4829], ["Si", 0.0, 0.1667, 0.4829], ["C", 0.1667, 0.6667, 0.4693], ["C", 0.3333, 0.0, 0.4693], ["C", 0.1667, 0.1667, 0.4693], ["C", 0.3333, 0.5, 0.4693], ["C", 0.5, 0.8333, 0.4693], ["C", 0.5, 0.3333, 0.4693], ["C", 0.6667, 0.6667, 0.4693], ["C", 0.8333, 0.0, 0.4693], ["C", 0.6667, 0.1667, 0.4693], ["C", 0.8333, 0.5, 0.4693], ["C", 0.0, 0.8333, 0.4693], ["C", 0.0, 0.3333, 0.4693], ["Si", 0.1667, 0.6667, 0.4286], ["Si", 0.3333, 0.0, 0.4286], ["Si", 0.1667, 0.1667, 0.4286], ["Si", 0.3333, 0.5, 0.4286], ["Si", 0.5, 0.8333, 0.4286], ["Si", 0.5, 0.3333, 0.4286], ["Si", 0.6667, 0.6667, 0.4286], ["Si", 0.8333, 0.0, 0.4286], ["Si", 0.6667, 0.1667, 0.4286], ["Si", 0.8333, 0.5, 0.4286], ["Si", 0.0, 0.8333, 0.4286], ["Si", 0.0, 0.3333, 0.4286], ["C", 1.0, 0.5, 0.4151], ["C", 0.1667, 0.8333, 0.4151], ["C", 0.0, 0.0, 0.4151], ["C", 0.1667, 0.3333, 0.4151], ["C", 0.3333, 0.6667, 0.4151], ["C", 0.3333, 0.1667, 0.4151], ["C", 0.5, 0.5, 0.4151], ["C", 0.6667, 0.8333, 0.4151], ["C", 0.5, 1.0, 0.4151], ["C", 0.6667, 0.3333, 0.4151], ["C", 0.8333, 0.6667, 0.4151], ["C", 0.8333, 0.1667, 0.4151], ["Si", 1.0, 0.5, 0.3742], ["Si", 0.1667, 0.8333, 0.3742], ["Si", 0.0, 0.0, 0.3742], ["Si", 0.1667, 0.3333, 0.3742], ["Si", 0.3333, 0.6667, 0.3742], ["Si", 0.3333, 0.1667, 0.3742], ["Si", 0.5, 0.5, 0.3742], ["Si", 0.6667, 0.8333, 0.3742], ["Si", 0.5, 1.0, 0.3742], ["Si", 0.6667, 0.3333, 0.3742], ["Si", 0.8333, 0.6667, 0.3742], ["Si", 0.8333, 0.1667, 0.3742], ["C", 0.1667, 0.6667, 0.3606], ["C", 0.3333, 0.0, 0.3606], ["C", 0.1667, 0.1667, 0.3606], ["C", 0.3333, 0.5, 0.3606], ["C", 0.5, 0.8333, 0.3606], ["C", 0.5, 0.3333, 0.3606], ["C", 0.6667, 0.6667, 0.3606], ["C", 0.8333, 0.0, 0.3606], ["C", 0.6667, 0.1667, 0.3606], ["C", 0.8333, 0.5, 0.3606], ["C", 0.0, 0.8333, 0.3606], ["C", 0.0, 0.3333, 0.3606], ["H", 0.1667, 0.6667, 0.3375], ["H", 0.3333, 0.0, 0.3375], ["H", 0.1667, 0.1667, 0.3375], ["H", 0.3333, 0.5, 0.3375], ["H", 0.5, 0.8333, 0.3375], ["H", 0.5, 0.3333, 0.3375], ["H", 0.6667, 0.6667, 0.3375], ["H", 0.8333, 0.0, 0.3375], ["H", 0.6667, 0.1667, 0.3375], ["H", 0.8333, 0.5, 0.3375], ["H", 0.0, 0.8333, 0.3375], ["H", 0.0, 0.3333, 0.3375], ["Si", 0.0048, 0.5052, 0.0005], ["Si", 0.1722, 0.8396, 0.9995], ["Si", 0.999, 0.0071, 0.999], ["Si", 0.168, 0.3393, 0.0009], ["Si", 0.3407, 0.6746, 0.9998], ["Si", 0.3343, 0.1708, 0.9984], ["Si", 0.4977, 0.4976, 0.9991], ["Si", 0.672, 0.838, 0.9978], ["Si", 0.4967, 0.0051, 0.9989], ["Si", 0.6616, 0.335, 0.998], ["Si", 0.8324, 0.6674, 0.0109], ["Si", 0.8315, 0.1695, 0.9966], ["C", 0.1705, 0.6718, 0.0134], ["C", 0.3327, 0.0046, 0.0139], ["C", 0.1679, 0.1709, 0.0129], ["C", 0.3361, 0.5054, 0.0137], ["C", 0.5049, 0.8399, 0.0125], ["C", 0.4989, 0.3346, 0.0137], ["C", 0.6647, 0.6674, 0.0136], ["C", 0.8332, 0.0045, 0.013], ["C", 0.666, 0.1704, 0.0121], ["C", 0.8343, 0.4997, 0.0133], ["C", 0.0011, 0.8368, 0.0133], ["C", 0.9985, 0.3358, 0.0132], ["Si", 0.1682, 0.6677, 0.0542], ["Si", 0.3339, 0.0012, 0.0542], ["Si", 0.167, 0.1678, 0.0539], ["Si", 0.3337, 0.5006, 0.0543], ["Si", 0.5013, 0.8353, 0.0536], ["Si", 0.499, 0.3325, 0.054], ["Si", 0.6649, 0.6669, 0.0551], ["Si", 0.833, 0.0017, 0.0535], ["Si", 0.6662, 0.1668, 0.0532], ["Si", 0.8332, 0.4981, 0.0551], ["Si", 0.0016, 0.8354, 0.0551], ["Si", 0.9994, 0.333, 0.054], ["C", 0.1667, 0.5, 0.0678], ["C", 0.3333, 0.8333, 0.0678], ["C", 0.1667, 1.0, 0.0678], ["C", 0.3333, 0.3333, 0.0678], ["C", 0.5, 0.6667, 0.0678], ["C", 0.5, 0.1667, 0.0678], ["C", 0.6667, 0.5, 0.0678], ["C", 0.8333, 0.8333, 0.0678], ["C", 0.6667, 1.0, 0.0678], ["C", 0.8333, 0.3333, 0.0678], ["C", 0.0, 0.6667, 0.0678], ["C", 0.0, 0.1667, 0.0678], ["Si", 0.1667, 0.5, 0.1087], ["Si", 0.3333, 0.8333, 0.1087], ["Si", 0.1667, 1.0, 0.1087], ["Si", 0.3333, 0.3333, 0.1087], ["Si", 0.5, 0.6667, 0.1087], ["Si", 0.5, 0.1667, 0.1087], ["Si", 0.6667, 0.5, 0.1087], ["Si", 0.8333, 0.8333, 0.1087], ["Si", 0.6667, 1.0, 0.1087], ["Si", 0.8333, 0.3333, 0.1087], ["Si", 0.0, 0.6667, 0.1087], ["Si", 0.0, 0.1667, 0.1087], ["C", 0.1667, 0.6667, 0.1223], ["C", 0.3333, 0.0, 0.1223], ["C", 0.1667, 0.1667, 0.1223], ["C", 0.3333, 0.5, 0.1223], ["C", 0.5, 0.8333, 0.1223], ["C", 0.5, 0.3333, 0.1223], ["C", 0.6667, 0.6667, 0.1223], ["C", 0.8333, 0.0, 0.1223], ["C", 0.6667, 0.1667, 0.1223], ["C", 0.8333, 0.5, 0.1223], ["C", 0.0, 0.8333, 0.1223], ["C", 0.0, 0.3333, 0.1223], ["Si", 0.1667, 0.6667, 0.1631], ["Si", 0.3333, 0.0, 0.1631], ["Si", 0.1667, 0.1667, 0.1631], ["Si", 0.3333, 0.5, 0.1631], ["Si", 0.5, 0.8333, 0.1631], ["Si", 0.5, 0.3333, 0.1631], ["Si", 0.6667, 0.6667, 0.1631], ["Si", 0.8333, 0.0, 0.1631], ["Si", 0.6667, 0.1667, 0.1631], ["Si", 0.8333, 0.5, 0.1631], ["Si", 0.0, 0.8333, 0.1631], ["Si", 0.0, 0.3333, 0.1631], ["C", 1.0, 0.5, 0.1766], ["C", 0.1667, 0.8333, 0.1766], ["C", 0.0, 0.0, 0.1766], ["C", 0.1667, 0.3333, 0.1766], ["C", 0.3333, 0.6667, 0.1766], ["C", 0.3333, 0.1667, 0.1766], ["C", 0.5, 0.5, 0.1766], ["C", 0.6667, 0.8333, 0.1766], ["C", 0.5, 1.0, 0.1766], ["C", 0.6667, 0.3333, 0.1766], ["C", 0.8333, 0.6667, 0.1766], ["C", 0.8333, 0.1667, 0.1766], ["Si", 1.0, 0.5, 0.2174], ["Si", 0.1667, 0.8333, 0.2174], ["Si", 0.0, 0.0, 0.2174], ["Si", 0.1667, 0.3333, 0.2174], ["Si", 0.3333, 0.6667, 0.2174], ["Si", 0.3333, 0.1667, 0.2174], ["Si", 0.5, 0.5, 0.2174], ["Si", 0.6667, 0.8333, 0.2174], ["Si", 0.5, 1.0, 0.2174], ["Si", 0.6667, 0.3333, 0.2174], ["Si", 0.8333, 0.6667, 0.2174], ["Si", 0.8333, 0.1667, 0.2174], ["C", 0.1667, 0.6667, 0.2311], ["C", 0.3333, 0.0, 0.2311], ["C", 0.1667, 0.1667, 0.2311], ["C", 0.3333, 0.5, 0.2311], ["C", 0.5, 0.8333, 0.2311], ["C", 0.5, 0.3333, 0.2311], ["C", 0.6667, 0.6667, 0.2311], ["C", 0.8333, 0.0, 0.2311], ["C", 0.6667, 0.1667, 0.2311], ["C", 0.8333, 0.5, 0.2311], ["C", 0.0, 0.8333, 0.2311], ["C", 0.0, 0.3333, 0.2311], ["H", 0.1667, 0.6667, 0.2542], ["H", 0.3333, 0.0, 0.2542], ["H", 0.1667, 0.1667, 0.2542], ["H", 0.3333, 0.5, 0.2542], ["H", 0.5, 0.8333, 0.2542], ["H", 0.5, 0.3333, 0.2542], ["H", 0.6667, 0.6667, 0.2542], ["H", 0.8333, 0.0, 0.2542], ["H", 0.6667, 0.1667, 0.2542], ["H", 0.8333, 0.5, 0.2542], ["H", 0.0, 0.8333, 0.2542], ["H", 0.0, 0.3333, 0.2542], ["O", 0.3504, 0.3535, 0.9122], ["O", 0.4956, 0.4904, 0.9645], ["O", 0.4756, 0.1823, 0.9129], ["Ba", 0.3991, 0.2744, 0.7275], ["Ti", 0.762, 0.2776, 0.7421], ["Ti", 0.1803, 0.5186, 0.9477], ["O", 0.6802, 0.8251, 0.9636], ["O", 0.6796, 0.9942, 0.6735], ["O", 0.9904, 0.6166, 0.806], ["O", 0.8213, 0.2025, 0.7781], ["O", 0.2712, 0.8412, 0.7875], ["O", 0.5115, 0.9994, 0.6261], ["O", 0.1953, 0.2938, 0.7586], ["O", 0.2842, 0.163, 0.6277], ["O", 0.5236, 0.6793, 0.8408], ["O", 0.9376, 0.0862, 0.7274], ["Ti", 0.4592, 0.175, 0.8718], ["O", 0.0162, 0.5161, 0.9647], ["Ba", 0.0837, 0.9197, 0.8144], ["O", 0.5983, 0.252, 0.7583], ["O", 0.3405, 0.6747, 0.9641], ["O", 0.3901, 0.5136, 0.7239], ["O", 0.6176, 0.8702, 0.7878], ["O", 0.9974, 0.6838, 0.9015], ["Ti", 0.3202, 0.9994, 0.9375], ["O", 0.953, 0.052, 0.7859], ["O", 0.6563, 0.2931, 0.6277], ["O", 0.9899, 0.3636, 0.7388], ["O", 0.8535, 0.4146, 0.8501], ["O", 0.2287, 0.6275, 0.7418], ["O", 0.4847, 0.332, 0.8523], ["O", 0.9353, 0.0019, 0.674], ["Ba", 0.9626, 0.857, 0.7193], ["O", 0.4955, 0.1307, 0.678], ["O", 0.2279, 0.1309, 0.6821], ["Ti", 0.1268, 0.1489, 0.6525], ["O", 0.7351, 0.6629, 0.8076], ["Ba", 0.4294, 0.871, 0.8375], ["O", 0.9993, 0.9974, 0.625], ["O", 0.2988, 0.0074, 0.8577], ["O", 0.1602, 0.5186, 0.794], ["Ti", 0.2952, 0.5011, 0.7558], ["Ti", 0.5848, 0.6882, 0.8049], ["Ti", 0.1347, 0.8556, 0.8878], ["Ti", 0.1321, 0.663, 0.7777], ["O", 0.8454, 0.1868, 0.6259], ["Ti", 0.7835, 0.037, 0.7981], ["O", 0.1499, 0.9786, 0.9166], ["O", 0.1683, 0.3574, 0.9655], ["O", 0.0049, 0.506, 0.6271], ["Ba", 0.8913, 0.7464, 0.9446], ["O", 0.3344, 0.8275, 0.6767], ["O", 0.3413, 0.1736, 0.963], ["O", 0.0979, 0.8215, 0.6768], ["Ba", 0.6221, 0.9612, 0.9275], ["O", 0.8392, 0.1763, 0.8927], ["O", 0.1429, 0.4686, 0.9123], ["O", 0.6075, 0.1547, 0.8566], ["O", 0.072, 0.5436, 0.6807], ["Ti", 0.9992, 0.2041, 0.7573], ["O", 0.8459, 0.6956, 0.6271], ["Ti", 0.6246, 0.1234, 0.654], ["O", 0.3276, 0.8878, 0.9095], ["Ti", 0.0277, 0.5346, 0.7202], ["Ba", 0.4681, 0.6616, 0.6688], ["O", 0.188, 0.6324, 0.8516], ["O", 0.0513, 0.2609, 0.6761], ["Ba", 0.7681, 0.6246, 0.8666], ["Ba", 0.736, 0.4862, 0.6651], ["O", 0.1681, 0.825, 0.6251], ["Ti", 0.827, 0.8396, 0.6488], ["O", 0.6632, 0.3554, 0.9637], ["Ba", 0.6663, 0.3818, 0.8093], ["Ti", 0.8473, 0.1145, 0.6917], ["Ti", 0.0481, 0.5028, 0.8309], ["Ba", 0.0716, 0.1729, 0.9231], ["O", 0.8288, 0.1712, 0.9617], ["O", 0.0214, 0.6694, 0.7445], ["O", 0.282, 0.9888, 0.7224], ["Ti", 0.9859, 0.3457, 0.6498], ["O", 0.7634, 0.0457, 0.8355], ["O", 0.6578, 0.5004, 0.9146], ["O", 0.3014, 0.6642, 0.6286], ["O", 0.7142, 0.1187, 0.7222], ["O", 0.8199, 0.442, 0.7186], ["Ba", 0.3034, 0.4515, 0.8662], ["Ti", 0.4947, 0.3694, 0.9336], ["O", 0.005, 0.8677, 0.8632], ["O", 0.997, 0.9995, 0.9648], ["Ti", 0.1755, 0.7152, 0.6548], ["O", 0.5141, 0.5098, 0.63], ["O", 0.021, 0.3169, 0.8421], ["Ti", 0.8281, 0.2226, 0.8572], ["O", 0.4737, 0.0031, 0.9639], ["O", 0.7439, 0.7251, 0.6793], ["O", 0.1749, 0.8518, 0.9646], ["Ba", 0.4561, 0.907, 0.7412], ["O", 0.6799, 0.834, 0.627], ["Ti", 0.2849, 0.9824, 0.6847], ["O", 0.139, 0.3167, 0.6272], ["O", 0.8202, 0.2693, 0.6735], ["O", 0.4431, 0.5509, 0.7817], ["Ba", 0.8298, 0.3832, 0.922]]}, "structure_after_r2scan": {"lattice_angstrom": [[9.228, 5.328, 0.0], [-9.228, 5.328, 0.0], [0.0, 0.0, 46.318]], "sites_fractional": [["Si", 0.9996, 0.5008, 0.5909], ["Si", 0.1677, 0.8319, 0.5905], ["Si", 0.0013, 0.9992, 0.5892], ["Si", 0.1638, 0.3307, 0.5912], ["Si", 0.3269, 0.6627, 0.5928], ["Si", 0.326, 0.1658, 0.593], ["Si", 0.5025, 0.4988, 0.595], ["Si", 0.6669, 0.8306, 0.5912], ["Si", 0.5008, 0.9974, 0.591], ["Si", 0.6618, 0.3221, 0.5928], ["Si", 0.8345, 0.6692, 0.5914], ["Si", 0.8349, 0.1677, 0.5906], ["C", 0.1651, 0.6649, 0.5772], ["C", 0.3341, 0.0015, 0.5789], ["C", 0.1645, 0.1667, 0.5769], ["C", 0.3336, 0.4983, 0.58], ["C", 0.4975, 0.8283, 0.579], ["C", 0.4981, 0.3303, 0.58], ["C", 0.6662, 0.6646, 0.5782], ["C", 0.8327, 0.9991, 0.5779], ["C", 0.6666, 0.1628, 0.5772], ["C", 0.8294, 0.4969, 0.5797], ["C", 0.0013, 0.8324, 0.5772], ["C", 0.0002, 0.3347, 0.5775], ["Si", 0.1664, 0.666, 0.537], ["Si", 0.3337, 0.0009, 0.5377], ["Si", 0.1666, 0.167, 0.5368], ["Si", 0.3338, 0.4998, 0.5383], ["Si", 0.4993, 0.8318, 0.5377], ["Si", 0.4995, 0.3328, 0.5384], ["Si", 0.6661, 0.6657, 0.5376], ["Si", 0.8329, 0.9998, 0.5371], ["Si", 0.6665, 0.1661, 0.537], ["Si", 0.8321, 0.4993, 0.5379], ["Si", 0.0001, 0.833, 0.5369], ["Si", 0.0003, 0.3338, 0.537], ["C", 0.1667, 0.5, 0.5238], ["C", 0.3333, 0.8333, 0.5238], ["C", 0.1667, 1.0, 0.5238], ["C", 0.3333, 0.3333, 0.5238], ["C", 0.5, 0.6667, 0.5238], ["C", 0.5, 0.1667, 0.5238], ["C", 0.6667, 0.5, 0.5238], ["C", 0.8333, 0.8333, 0.5238], ["C", 0.6667, 1.0, 0.5238], ["C", 0.8333, 0.3333, 0.5238], ["C", 0.0, 0.6667, 0.5238], ["C", 0.0, 0.1667, 0.5238], ["Si", 0.1667, 0.5, 0.4829], ["Si", 0.3333, 0.8333, 0.4829], ["Si", 0.1667, 1.0, 0.4829], ["Si", 0.3333, 0.3333, 0.4829], ["Si", 0.5, 0.6667, 0.4829], ["Si", 0.5, 0.1667, 0.4829], ["Si", 0.6667, 0.5, 0.4829], ["Si", 0.8333, 0.8333, 0.4829], ["Si", 0.6667, 1.0, 0.4829], ["Si", 0.8333, 0.3333, 0.4829], ["Si", 0.0, 0.6667, 0.4829], ["Si", 0.0, 0.1667, 0.4829], ["C", 0.1667, 0.6667, 0.4693], ["C", 0.3333, 0.0, 0.4693], ["C", 0.1667, 0.1667, 0.4693], ["C", 0.3333, 0.5, 0.4693], ["C", 0.5, 0.8333, 0.4693], ["C", 0.5, 0.3333, 0.4693], ["C", 0.6667, 0.6667, 0.4693], ["C", 0.8333, 0.0, 0.4693], ["C", 0.6667, 0.1667, 0.4693], ["C", 0.8333, 0.5, 0.4693], ["C", 0.0, 0.8333, 0.4693], ["C", 0.0, 0.3333, 0.4693], ["Si", 0.1667, 0.6667, 0.4286], ["Si", 0.3333, 0.0, 0.4286], ["Si", 0.1667, 0.1667, 0.4286], ["Si", 0.3333, 0.5, 0.4286], ["Si", 0.5, 0.8333, 0.4286], ["Si", 0.5, 0.3333, 0.4286], ["Si", 0.6667, 0.6667, 0.4286], ["Si", 0.8333, 0.0, 0.4286], ["Si", 0.6667, 0.1667, 0.4286], ["Si", 0.8333, 0.5, 0.4286], ["Si", 0.0, 0.8333, 0.4286], ["Si", 0.0, 0.3333, 0.4286], ["C", 1.0, 0.5, 0.4151], ["C", 0.1667, 0.8333, 0.4151], ["C", 0.0, 0.0, 0.4151], ["C", 0.1667, 0.3333, 0.4151], ["C", 0.3333, 0.6667, 0.4151], ["C", 0.3333, 0.1667, 0.4151], ["C", 0.5, 0.5, 0.4151], ["C", 0.6667, 0.8333, 0.4151], ["C", 0.5, 1.0, 0.4151], ["C", 0.6667, 0.3333, 0.4151], ["C", 0.8333, 0.6667, 0.4151], ["C", 0.8333, 0.1667, 0.4151], ["Si", 1.0, 0.5, 0.3742], ["Si", 0.1667, 0.8333, 0.3742], ["Si", 0.0, 0.0, 0.3742], ["Si", 0.1667, 0.3333, 0.3742], ["Si", 0.3333, 0.6667, 0.3742], ["Si", 0.3333, 0.1667, 0.3742], ["Si", 0.5, 0.5, 0.3742], ["Si", 0.6667, 0.8333, 0.3742], ["Si", 0.5, 1.0, 0.3742], ["Si", 0.6667, 0.3333, 0.3742], ["Si", 0.8333, 0.6667, 0.3742], ["Si", 0.8333, 0.1667, 0.3742], ["C", 0.1667, 0.6667, 0.3606], ["C", 0.3333, 0.0, 0.3606], ["C", 0.1667, 0.1667, 0.3606], ["C", 0.3333, 0.5, 0.3606], ["C", 0.5, 0.8333, 0.3606], ["C", 0.5, 0.3333, 0.3606], ["C", 0.6667, 0.6667, 0.3606], ["C", 0.8333, 0.0, 0.3606], ["C", 0.6667, 0.1667, 0.3606], ["C", 0.8333, 0.5, 0.3606], ["C", 0.0, 0.8333, 0.3606], ["C", 0.0, 0.3333, 0.3606], ["H", 0.1667, 0.6667, 0.3375], ["H", 0.3333, 0.0, 0.3375], ["H", 0.1667, 0.1667, 0.3375], ["H", 0.3333, 0.5, 0.3375], ["H", 0.5, 0.8333, 0.3375], ["H", 0.5, 0.3333, 0.3375], ["H", 0.6667, 0.6667, 0.3375], ["H", 0.8333, 0.0, 0.3375], ["H", 0.6667, 0.1667, 0.3375], ["H", 0.8333, 0.5, 0.3375], ["H", 0.0, 0.8333, 0.3375], ["H", 0.0, 0.3333, 0.3375], ["Si", 0.0044, 0.5024, 0.0005], ["Si", 0.1719, 0.8365, 0.9996], ["Si", 0.9982, 0.0047, 0.9991], ["Si", 0.1666, 0.3366, 0.0009], ["Si", 0.3391, 0.6709, 1.0], ["Si", 0.3331, 0.167, 0.9981], ["Si", 0.4963, 0.4943, 0.9992], ["Si", 0.671, 0.835, 0.9981], ["Si", 0.4959, 0.0015, 0.9988], ["Si", 0.6596, 0.3307, 0.9986], ["Si", 0.8314, 0.6651, 0.0104], ["Si", 0.8302, 0.1665, 0.9971], ["C", 0.1697, 0.6692, 0.0135], ["C", 0.3322, 0.0021, 0.0138], ["C", 0.1674, 0.1688, 0.0127], ["C", 0.335, 0.5023, 0.0137], ["C", 0.5039, 0.8369, 0.0125], ["C", 0.4973, 0.3315, 0.0138], ["C", 0.6635, 0.6645, 0.0136], ["C", 0.8327, 0.002, 0.0131], ["C", 0.6649, 0.1672, 0.0123], ["C", 0.8333, 0.4977, 0.013], ["C", 0.0007, 0.8345, 0.0132], ["C", 0.9977, 0.3332, 0.0133], ["Si", 0.1681, 0.6673, 0.0542], ["Si", 0.3338, 0.0008, 0.054], ["Si", 0.167, 0.1675, 0.0537], ["Si", 0.3335, 0.5, 0.0542], ["Si", 0.5012, 0.8348, 0.0536], ["Si", 0.4984, 0.3317, 0.054], ["Si", 0.6647, 0.6663, 0.0551], ["Si", 0.8329, 0.0013, 0.0536], ["Si", 0.6657, 0.166, 0.0533], ["Si", 0.8331, 0.498, 0.0551], ["Si", 0.0012, 0.8348, 0.055], ["Si", 0.9993, 0.3326, 0.0539], ["C", 0.1667, 0.5, 0.0678], ["C", 0.3333, 0.8333, 0.0678], ["C", 0.1667, 1.0, 0.0678], ["C", 0.3333, 0.3333, 0.0678], ["C", 0.5, 0.6667, 0.0678], ["C", 0.5, 0.1667, 0.0678], ["C", 0.6667, 0.5, 0.0678], ["C", 0.8333, 0.8333, 0.0678], ["C", 0.6667, 1.0, 0.0678], ["C", 0.8333, 0.3333, 0.0678], ["C", 0.0, 0.6667, 0.0678], ["C", 0.0, 0.1667, 0.0678], ["Si", 0.1667, 0.5, 0.1087], ["Si", 0.3333, 0.8333, 0.1087], ["Si", 0.1667, 1.0, 0.1087], ["Si", 0.3333, 0.3333, 0.1087], ["Si", 0.5, 0.6667, 0.1087], ["Si", 0.5, 0.1667, 0.1087], ["Si", 0.6667, 0.5, 0.1087], ["Si", 0.8333, 0.8333, 0.1087], ["Si", 0.6667, 1.0, 0.1087], ["Si", 0.8333, 0.3333, 0.1087], ["Si", 0.0, 0.6667, 0.1087], ["Si", 0.0, 0.1667, 0.1087], ["C", 0.1667, 0.6667, 0.1223], ["C", 0.3333, 0.0, 0.1223], ["C", 0.1667, 0.1667, 0.1223], ["C", 0.3333, 0.5, 0.1223], ["C", 0.5, 0.8333, 0.1223], ["C", 0.5, 0.3333, 0.1223], ["C", 0.6667, 0.6667, 0.1223], ["C", 0.8333, 0.0, 0.1223], ["C", 0.6667, 0.1667, 0.1223], ["C", 0.8333, 0.5, 0.1223], ["C", 0.0, 0.8333, 0.1223], ["C", 0.0, 0.3333, 0.1223], ["Si", 0.1667, 0.6667, 0.1631], ["Si", 0.3333, 0.0, 0.1631], ["Si", 0.1667, 0.1667, 0.1631], ["Si", 0.3333, 0.5, 0.1631], ["Si", 0.5, 0.8333, 0.1631], ["Si", 0.5, 0.3333, 0.1631], ["Si", 0.6667, 0.6667, 0.1631], ["Si", 0.8333, 0.0, 0.1631], ["Si", 0.6667, 0.1667, 0.1631], ["Si", 0.8333, 0.5, 0.1631], ["Si", 0.0, 0.8333, 0.1631], ["Si", 0.0, 0.3333, 0.1631], ["C", 1.0, 0.5, 0.1766], ["C", 0.1667, 0.8333, 0.1766], ["C", 0.0, 0.0, 0.1766], ["C", 0.1667, 0.3333, 0.1766], ["C", 0.3333, 0.6667, 0.1766], ["C", 0.3333, 0.1667, 0.1766], ["C", 0.5, 0.5, 0.1766], ["C", 0.6667, 0.8333, 0.1766], ["C", 0.5, 1.0, 0.1766], ["C", 0.6667, 0.3333, 0.1766], ["C", 0.8333, 0.6667, 0.1766], ["C", 0.8333, 0.1667, 0.1766], ["Si", 1.0, 0.5, 0.2174], ["Si", 0.1667, 0.8333, 0.2174], ["Si", 0.0, 0.0, 0.2174], ["Si", 0.1667, 0.3333, 0.2174], ["Si", 0.3333, 0.6667, 0.2174], ["Si", 0.3333, 0.1667, 0.2174], ["Si", 0.5, 0.5, 0.2174], ["Si", 0.6667, 0.8333, 0.2174], ["Si", 0.5, 1.0, 0.2174], ["Si", 0.6667, 0.3333, 0.2174], ["Si", 0.8333, 0.6667, 0.2174], ["Si", 0.8333, 0.1667, 0.2174], ["C", 0.1667, 0.6667, 0.2311], ["C", 0.3333, 0.0, 0.2311], ["C", 0.1667, 0.1667, 0.2311], ["C", 0.3333, 0.5, 0.2311], ["C", 0.5, 0.8333, 0.2311], ["C", 0.5, 0.3333, 0.2311], ["C", 0.6667, 0.6667, 0.2311], ["C", 0.8333, 0.0, 0.2311], ["C", 0.6667, 0.1667, 0.2311], ["C", 0.8333, 0.5, 0.2311], ["C", 0.0, 0.8333, 0.2311], ["C", 0.0, 0.3333, 0.2311], ["H", 0.1667, 0.6667, 0.2542], ["H", 0.3333, 0.0, 0.2542], ["H", 0.1667, 0.1667, 0.2542], ["H", 0.3333, 0.5, 0.2542], ["H", 0.5, 0.8333, 0.2542], ["H", 0.5, 0.3333, 0.2542], ["H", 0.6667, 0.6667, 0.2542], ["H", 0.8333, 0.0, 0.2542], ["H", 0.6667, 0.1667, 0.2542], ["H", 0.8333, 0.5, 0.2542], ["H", 0.0, 0.8333, 0.2542], ["H", 0.0, 0.3333, 0.2542], ["O", 0.3558, 0.3404, 0.9111], ["O", 0.4923, 0.483, 0.9645], ["O", 0.4775, 0.1686, 0.9127], ["Ba", 0.4293, 0.2585, 0.7228], ["Ti", 0.7705, 0.2602, 0.744], ["Ti", 0.1806, 0.5161, 0.9472], ["O", 0.6804, 0.8209, 0.9638], ["O", 0.6887, 0.9915, 0.673], ["O", 0.9952, 0.5901, 0.8016], ["O", 0.8403, 0.1942, 0.7782], ["O", 0.2828, 0.8317, 0.788], ["O", 0.5155, 0.998, 0.6263], ["O", 0.2227, 0.3008, 0.7554], ["O", 0.2891, 0.1636, 0.6274], ["O", 0.5351, 0.6754, 0.8415], ["O", 0.9569, 0.0858, 0.7272], ["Ti", 0.4726, 0.1776, 0.8714], ["O", 0.0158, 0.5117, 0.9647], ["Ba", 0.0829, 0.8883, 0.8149], ["O", 0.6027, 0.2223, 0.76], ["O", 0.3391, 0.6688, 0.9643], ["O", 0.4503, 0.5115, 0.7208], ["O", 0.6358, 0.8658, 0.7888], ["O", 0.9911, 0.6554, 0.905], ["Ti", 0.3152, 0.9866, 0.936], ["O", 0.9807, 0.0541, 0.7854], ["O", 0.6594, 0.2917, 0.6278], ["O", 0.9987, 0.3612, 0.7405], ["O", 0.8559, 0.4212, 0.8498], ["O", 0.2894, 0.6219, 0.7489], ["O", 0.5077, 0.3425, 0.8524], ["O", 0.9426, 0.9953, 0.6746], ["Ba", 0.975, 0.8484, 0.7192], ["O", 0.504, 0.1241, 0.6787], ["O", 0.231, 0.1167, 0.6812], ["Ti", 0.1336, 0.1443, 0.652], ["O", 0.7688, 0.6874, 0.811], ["Ba", 0.4353, 0.87, 0.8378], ["O", 0.0019, 0.996, 0.625], ["O", 0.3203, 0.0237, 0.855], ["O", 0.2083, 0.5492, 0.8069], ["Ti", 0.3611, 0.4999, 0.7532], ["Ti", 0.6059, 0.6879, 0.8062], ["Ti", 0.1309, 0.8091, 0.8878], ["Ti", 0.1672, 0.6457, 0.7793], ["O", 0.8448, 0.1851, 0.6261], ["Ti", 0.8075, 0.0328, 0.7981], ["O", 0.1501, 0.9563, 0.9155], ["O", 0.1665, 0.3544, 0.9653], ["O", 0.007, 0.5038, 0.6271], ["Ba", 0.897, 0.7462, 0.9452], ["O", 0.3377, 0.8172, 0.6758], ["O", 0.3386, 0.1664, 0.9625], ["O", 0.0984, 0.8056, 0.6768], ["Ba", 0.6218, 0.9559, 0.9284], ["O", 0.8483, 0.1744, 0.8927], ["O", 0.1569, 0.4685, 0.9115], ["O", 0.622, 0.153, 0.8567], ["O", 0.0788, 0.5284, 0.6793], ["Ti", 0.0246, 0.204, 0.7567], ["O", 0.8466, 0.6913, 0.6269], ["Ti", 0.6336, 0.1202, 0.6537], ["O", 0.3298, 0.8692, 0.9093], ["Ti", 0.0121, 0.5108, 0.7179], ["Ba", 0.4756, 0.661, 0.668], ["O", 0.1658, 0.6825, 0.8563], ["O", 0.0567, 0.2537, 0.6759], ["Ba", 0.7598, 0.6111, 0.8692], ["Ba", 0.7242, 0.4804, 0.6642], ["O", 0.1719, 0.8231, 0.6254], ["Ti", 0.8315, 0.8364, 0.6484], ["O", 0.6554, 0.3436, 0.9642], ["Ba", 0.6752, 0.3897, 0.8077], ["Ti", 0.8593, 0.108, 0.6912], ["Ti", 0.0538, 0.5218, 0.8351], ["Ba", 0.0846, 0.1671, 0.9236], ["O", 0.8257, 0.1667, 0.9622], ["O", 0.0664, 0.6608, 0.741], ["O", 0.2848, 0.9758, 0.7211], ["Ti", 0.9913, 0.3435, 0.6498], ["O", 0.7978, 0.0577, 0.8352], ["O", 0.6592, 0.4904, 0.9163], ["O", 0.3034, 0.6591, 0.6281], ["O", 0.7277, 0.1072, 0.7231], ["O", 0.813, 0.4273, 0.72], ["Ba", 0.3139, 0.4409, 0.8653], ["Ti", 0.4959, 0.3592, 0.9352], ["O", 0.0106, 0.8382, 0.8641], ["O", 0.9979, 0.9968, 0.9648], ["Ti", 0.1771, 0.7032, 0.6533], ["O", 0.5151, 0.506, 0.6298], ["O", 0.0383, 0.3418, 0.8465], ["Ti", 0.8388, 0.2268, 0.8577], ["O", 0.4737, 0.9968, 0.9638], ["O", 0.7508, 0.7238, 0.6792], ["O", 0.1738, 0.845, 0.9646], ["Ba", 0.4632, 0.9045, 0.7411], ["O", 0.6832, 0.8313, 0.627], ["Ti", 0.2867, 0.9663, 0.6833], ["O", 0.1403, 0.3138, 0.6271], ["O", 0.8288, 0.2654, 0.6745], ["O", 0.4931, 0.5296, 0.7826], ["Ba", 0.8258, 0.3692, 0.9242]]}, "definitions": "The barrier for holes is the channel's valence edge less the insulator's, and that for electrons is the insulator's conduction edge less the channel's. By our own rule, the glass's valence edge passes over one filled level for every 20 anions, which in oxides usually puts it 0.2 to 0.7 eV under the highest, and with nitrogen can put it further. Its conduction edge passes over up to as many empty levels that are spread over fewer than ten atoms.", "run_times": ["r²SCAN and HSE06 on the channel's crystal (8 atoms): 8 s on 16 vCPUs (Intel Xeon).", "melt, quench and vibrations of the glass with PET-MAD, 6 runs (99 atoms): 2,505 to 2,643 s each on 4 vCPUs (AMD EPYC).", "r²SCAN relaxation of the glass in the DFT code, 6 runs (99 atoms): 275 to 1,051 s each on 16 vCPUs (Intel Xeon).", "levels of the glass in the DFT code, once with HSE06 and twice with dielectric-dependent PBE0, 6 runs (99 atoms): 404 to 877 s each on 16 vCPUs (Intel Xeon).", "melt and quench of the insulator on the channel with PET-MAD, 10 runs (271 atoms): 1,144 to 1,421 s each on 16 vCPUs (AMD EPYC).", "r²SCAN relaxation of the stack in the DFT code, 10 runs (367 atoms): 264 to 917 s each on 16 vCPUs (Intel Xeon)."]}